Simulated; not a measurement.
{"formula": "Y2CoRuSi2", "space_group": "P-4m2", "property": "plasma frequency and Fermi velocity", "method": {"name": "r²SCAN", "program": "The DFT code and BoltzTraP2 26.3.1", "known_error": "In our tests on 28 metals, its plasma frequencies missed the measured ones by 13% in the median and were mostly too high, most of all in the magnets Fe and FeSn, at 1.7 and 2.6 times the measured."}, "notes": ["BoltzTraP2 interpolated the bands from 180 irreducible k-points. The sums over the Fermi surface are at 300 K, without spin–orbit coupling. The plasma frequency is Drude's, unscreened. All electrons are taken to have one mean free path λ, which isn't calculated. Correlations that make electrons heavier are left out.", "These are the figures of the magnetic order that is given, and can change much with that order.", "The remaining notes are on the crystal's structure and ground state.", "r²SCAN puts the magnetic metals Cr, Fe and Co too low in energy beside many of their compounds, so one that has been made can seem unstable, most of all where that element is among its competing phases."], "caution": "The crystal's structure or ground state is in some doubt; see the notes after the results.", "structure": {"cell": {"a": 4.048, "c": 6.657}, "sites": [["Y", "2g", 0, 0.5, 0.322], ["Co", "1a", 0, 0, 0], ["Ru", "1b", 0.5, 0.5, 0], ["Si", "2g", 0, 0.5, 0.8127]], "relaxed_in": "r²SCAN", "starting_structure": "a calculated one from the Open Quantum Materials Database"}, "values": {"plasma_frequency_eV": 3.24, "rms_fermi_velocity_1e5_m_per_s": 4.13, "resistivity_times_mean_free_path_1e-16_ohm_m2": 20.0, "lowest_plasma_frequency_eV": 3.13, "highest_plasma_frequency_eV": 3.47, "resistivity_times_mean_free_path_along_best_axis_1e-16_ohm_m2": 19.8, "resistivity_times_mean_free_path_along_worst_axis_1e-16_ohm_m2": 20.1, "spin_polarisation_of_current_percent": 8}, "ground_state": {"method": "r²SCAN", "program": "dft", "energy_above_hull_meV_per_atom": 4, "magnetic_order": "ferromagnetic"}, "notes_on_the_results": {"notes": ["The plasma frequency is 3.13 eV in the ab plane and 3.47 along c, with a root mean square of 3.24.", "The resistivity times λ is 20.1 × 10⁻¹⁶ Ω m² in the ab plane and 19.8 along c, with a harmonic mean of 20.0.", "The mean plasma frequency is 2.38 eV for the majority spin and 2.20 eV for the minority spin, which add in squares. In these sums the two spins have 0.22 and 0.21 states per eV and atom, with root-mean-square velocities of 4.26 and 3.99 × 10⁵ m/s. With one relaxation time, the current's spin polarisation is 8%, in favour of the majority spin.", "The remaining notes are on the crystal's structure and ground state.", "DFT often gives a metal weak moments that the real one lacks, so this one's may not be real."]}, "run_times": {"this_property": ["r²SCAN single point with band energies (6 atoms, 810 k-points, bands at 75 k-points, spin-polarised): 55 s on 4 vCPUs (AMD EPYC).", "r²SCAN single point with band energies, 2 runs (6 atoms, 810 k-points, spin-polarised): 21 s (bands at 180 k-points) and 27 s (bands at 320 k-points) on 16 vCPUs (AMD EPYC).", "BoltzTraP2, band interpolation and Boltzmann transport, 2 runs (6 atoms, 8 bands): 4 s (75 irreducible k-points) and 4 s (180 irreducible k-points) on 4 vCPUs (AMD EPYC).", "Together these used 17 vCPU-minutes."]}}